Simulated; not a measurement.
{"material": "amorphous SiO₂/largely crystalline HfO₂ with an oxide layer of Th, at 10.9×10¹⁴ cations/cm²", "family": "thinner and thicker dipole layers between amorphous silica and largely crystalline hafnia", "design": {"dopant": "Th", "codopant": null, "share": 50, "cations": 12}, "added_cations_1e14_per_cm2": {"Th": 10.88}, "method": "Learned potentials made this structure. NEP89 quenched the two films, and PET-MAD relaxed them, and then, with every mass set to 25 u, melted the middle of the stack at 5000 K, held it at 3200 K for 4.5 ps, cooled it to 1400 K in 9 ps and then to 100 K, and relaxed it. r²SCAN at 500 eV (PAW, Γ point, dipole correction) then relaxed it for up to 12 steps, towards 0.12 eV/Å. Atoms tagged 0 stayed where the potentials put them, and those tagged 2 moved as one body. The undoped stacks' and crystalline oxides' values were calculated beforehand in the DFT code, with the same PAW files. A threshold shift is the vacuum step of a blank, which is the same stack with a layer of HfO₂, less this stack's. The blank's layer has as many cations as this one. What HSE06 adds to the blank is taken from a blank with eight. No cell was tested for whether bonds still join the silica to the hafnia.", "check_against_measurements": "At this dose the method failed its check. With La, Al and Y, mean shifts from the blank were 0.37 V off, where predicting no shift gives 0.29, though the three came out in the measured order. From the stack with no layer, which wasn't the check's zero, they were 0.20 V off. The measured values were interpolated or scaled from other doses, and the other elements and quantities are unchecked at this one. No measured shift was compared for Th.", "limits": "There is no silicon channel, gate metal or fixed charge, and the layer was put at the interface by hand. The potentials have no explicit long-range electrostatics. PET-MAD's energies favour large dipoles more than r²SCAN's do, so it probably exaggerates differences between layers. The slab's free faces can set its gap. The melt's height is fixed by an assumed volume for each oxide, which the added thickness mostly repeats.", "note": "This is one small glass. Its step scatters from glass to glass by 0.6 to 1.2 V, depending on the layer, so only the mean of many is a prediction. A state's shares are as the DFT code divides it among the atoms, and another division would give other shares.", "zero_of_the_shifts": "The blank only adds HfO₂ to HfO₂, which should shift nothing, yet its vacuum step lies 0.41 ± 0.05 V from that of the stack with no layer, for an unknown cause. So the zero of these shifts is unsure by about that much, and those from the blank were mostly more negative than the measured ones.", "threshold_shift_of_all_cells_V": {"mean": -0.515, "standard_error": 0.069, "cells": 127, "mean_from_the_stack_with_no_layer": -0.105}, "r2SCAN": {"vacuum_step_hafnia_less_silica_eV": -0.269, "slab_gap_eV": 3.911, "highest_filled_state_shares": {"O": 0.95, "Si": 0.0, "Hf": 0.05, "Th": 0.0}, "lowest_empty_state_shares": {"O": 0.59, "Si": 0.35, "Hf": 0.0, "Th": 0.06}, "threshold_shift_V": -1.523, "largest_force_left_eV_per_angstrom": 1.212, "dopants": {"Th": {"effective_coordination_number": 6.18, "oxygen_bond_angstrom": 2.364, "share_of_its_oxygens_on_Si": 0.25, "share_of_its_oxygens_on_Hf": 0.5}}, "Si_O_Si_bridges": 42, "oxygens_on_one_Si": 11, "O_O_bonds": 0}, "structure_from_the_learned_potentials": {"cell_angstrom": [10.5, 10.5, 31.0], "elements": "O O O O O O Si Si Si O O O Si O Si Si Si Si O O O O O Si O O O Si O O Si O O O Si O O O Si O O Si O O O O O Si Si O Si O O O O O Si O O Si O Si O Si Si Si O O Si O O O O Hf Hf O Hf Hf O O Hf O O O Hf O O O O O O O Hf O Hf O O O O O Hf Hf O O O Hf Hf Hf O Hf O Hf O O O Hf O Hf O O O O O Hf O O O O O Hf O O Hf O Hf O O O Hf O O Hf Hf O O O O Th O O O O Th Th Th Th Th O Th O O Th O O O O O Th O Th O O O O Th O Th O O O", "tags": "110011000000110100011000011101011011011011000001000010111000010101010111122221121222212121222121212221222112111121121212212111122212111111112212111111111111111111111111111111111111", "positions_angstrom": [[9.699, 6.879, 16.291], [5.409, 9.333, 15.11], [2.245, 6.961, 5.86], [9.739, 0.756, 5.073], [1.547, 1.039, 11.2], [0.147, 7.476, 11.38], [4.377, 3.445, 6.641], [8.325, 4.834, 6.422], [2.793, 5.748, 6.788], [3.972, 4.904, 6.009], [1.731, 2.239, 8.712], [9.006, 8.667, 5.401], [4.872, 10.341, 11.946], [2.79, 7.775, 10.308], [6.05, 4.673, 8.65], [9.196, 7.574, 12.127], [5.438, 9.182, 6.478], [8.047, 7.608, 6.198], [8.058, 1.578, 6.844], [1.531, 3.706, 10.766], [1.043, 8.523, 17.351], [2.16, 9.079, 7.611], [0.265, 2.458, 6.65], [9.608, 6.411, 8.433], [4.755, 3.789, 8.202], [7.161, 4.377, 9.911], [3.256, 5.459, 10.88], [1.415, 8.474, 10.985], [3.973, 8.956, 5.802], [7.634, 1.458, 17.252], [6.451, 1.424, 6.722], [7.352, 10.46, 9.988], [4.041, 1.105, 12.486], [10.213, 9.863, 7.28], [10.284, 4.057, 12.994], [1.005, 5.139, 12.695], [1.187, 9.284, 5.203], [5.294, 6.002, 9.423], [7.826, 10.391, 11.602], [9.506, 5.06, 7.534], [9.406, 5.81, 9.877], [2.34, 4.607, 11.894], [5.422, 9.258, 8.121], [1.712, 4.614, 7.26], [3.032, 2.526, 6.528], [6.487, 8.022, 6.071], [5.645, 2.652, 6.01], [3.694, 6.494, 9.692], [9.346, 2.083, 5.984], [3.34, 6.514, 8.101], [2.411, 8.58, 6.075], [6.914, 4.845, 7.268], [8.384, 8.87, 11.676], [8.411, 7.38, 7.807], [0.75, 9.392, 9.774], [1.664, 9.22, 12.388], [1.587, 2.234, 10.27], [0.404, 7.352, 8.204], [8.251, 6.157, 5.485], [1.647, 2.975, 7.282], [6.047, 0.08, 5.918], [4.249, 8.605, 14.255], [5.942, 1.275, 8.255], [8.363, 5.043, 10.844], [10.173, 9.781, 5.659], [5.919, 10.423, 9.184], [8.738, 3.546, 5.5], [4.764, 10.336, 10.32], [0.667, 8.96, 8.224], [8.127, 6.288, 11.914], [4.172, 7.024, 14.525], [8.784, 0.875, 12.422], [5.379, 1.654, 21.625], [2.021, 4.391, 24.394], [9.018, 4.385, 24.4], [0.27, 0.25, 24.103], [0.275, 6.974, 25.496], [7.207, 8.4, 21.751], [3.684, 1.599, 15.062], [7.272, 5.5, 24.116], [9.76, 7.771, 18.173], [7.272, 0.251, 24.11], [5.524, 5.831, 25.927], [0.254, 2.971, 23.912], [3.771, 1.722, 25.495], [3.831, 6.404, 21.457], [2.019, 0.582, 25.913], [2.089, 7.868, 20.165], [5.518, 3.019, 25.88], [2.028, 9.328, 22.3], [2.03, 8.274, 25.859], [3.788, 8.224, 23.907], [0.266, 1.723, 25.495], [2.974, 0.202, 17.522], [3.779, 6.976, 25.495], [0.098, 3.982, 20.279], [9.025, 8.272, 25.873], [5.651, 9.689, 18.202], [2.025, 5.835, 25.919], [2.013, 3.021, 25.862], [5.525, 9.636, 24.391], [0.318, 8.492, 21.617], [9.021, 0.576, 25.92], [3.774, 0.251, 24.101], [5.529, 8.273, 25.87], [7.355, 2.783, 21.676], [6.468, 7.809, 18.289], [5.524, 4.386, 24.403], [7.154, 1.832, 19.823], [5.555, 0.359, 19.993], [2.001, 4.199, 22.271], [5.598, 5.642, 20.668], [5.516, 0.576, 25.918], [7.332, 4.26, 20.193], [2.154, 1.931, 21.097], [7.269, 1.722, 25.502], [3.889, 4.046, 20.203], [9.02, 9.636, 24.393], [4.86, 1.753, 18.61], [9.028, 5.829, 25.924], [3.779, 2.972, 23.914], [5.652, 7.717, 20.287], [3.776, 5.498, 24.11], [2.718, 8.958, 18.449], [0.415, 1.356, 18.979], [5.597, 4.19, 22.246], [7.432, 6.424, 21.594], [9.012, 3.02, 25.878], [7.267, 2.969, 23.917], [2.023, 9.64, 24.387], [9.033, 9.192, 22.271], [0.271, 5.497, 24.11], [3.732, 8.415, 21.608], [3.724, 9.902, 20.125], [0.285, 2.734, 21.775], [0.022, 6.556, 21.436], [3.913, 7.587, 17.781], [5.56, 5.572, 18.64], [3.804, 2.93, 21.842], [5.473, 9.363, 22.266], [0.269, 8.222, 23.91], [7.277, 6.976, 25.502], [9.026, 5.494, 20.528], [7.278, 8.221, 23.912], [10.385, 2.509, 16.211], [6.254, 4.864, 14.098], [9.417, 7.546, 13.737], [5.264, 0.567, 16.43], [0.329, 2.564, 13.361], [7.288, 9.802, 20.288], [9.19, 3.961, 11.742], [2.118, 4.247, 18.03], [0.866, 8.012, 15.007], [1.953, 5.487, 20.234], [6.65, 3.448, 17.997], [7.791, 6.057, 14.985], [0.16, 4.633, 16.714], [0.148, 10.335, 14.725], [5.13, 2.961, 13.882], [8.215, 4.56, 16.801], [10.154, 9.048, 19.781], [2.427, 2.076, 18.684], [8.211, 8.969, 17.72], [2.813, 9.264, 14.76], [8.123, 6.847, 19.158], [10.464, 5.939, 18.808], [6.721, 1.693, 14.776], [8.887, 0.497, 19.057], [6.404, 0.076, 12.372], [9.069, 1.518, 14.733], [5.048, 3.711, 16.322], [1.788, 6.015, 15.741], [8.975, 4.131, 22.246], [6.324, 6.886, 16.497], [1.971, 0.749, 13.538], [9.127, 1.647, 21.481], [4.12, 5.814, 16.4], [3.244, 3.803, 12.92], [4.42, 8.956, 12.661], [9.522, 4.54, 14.348]]}, "structure_after_r2SCAN": {"cell_angstrom": [10.5, 10.5, 31.0], "elements": "O O O O O O Si Si Si O O O Si O Si Si Si Si O O O O O Si O O O Si O O Si O O O Si O O O Si O O Si O O O O O Si Si O Si O O O O O Si O O Si O Si O Si Si Si O O Si O O O O Hf Hf O Hf Hf O O Hf O O O Hf O O O O O O O Hf O Hf O O O O O Hf Hf O O O Hf Hf Hf O Hf O Hf O O O Hf O Hf O O O O O Hf O O O O O Hf O O Hf O Hf O O O Hf O O Hf Hf O O O O Th O O O O Th Th Th Th Th O Th O O Th O O O O O Th O Th O O O O Th O Th O O O", "tags": "110011000000110100011000011101011011011011000001000010111000010101010111122221121222212121222121212221222112111121121212212111122212111111112212111111111111111111111111111111111111", "positions_angstrom": [[9.574, 6.604, 15.908], [5.536, 8.709, 14.692], [2.245, 6.961, 5.86], [9.739, 0.756, 5.073], [2.088, 0.964, 11.129], [0.296, 7.261, 11.316], [4.377, 3.445, 6.641], [8.325, 4.834, 6.422], [2.793, 5.748, 6.788], [3.972, 4.904, 6.009], [1.731, 2.239, 8.712], [9.006, 8.667, 5.401], [4.975, 9.983, 11.909], [2.815, 7.745, 10.262], [6.05, 4.673, 8.65], [9.283, 7.463, 11.925], [5.438, 9.182, 6.478], [8.047, 7.608, 6.198], [8.058, 1.578, 6.844], [1.472, 3.596, 10.734], [0.893, 8.253, 16.944], [2.16, 9.079, 7.611], [0.265, 2.458, 6.65], [9.608, 6.411, 8.433], [4.755, 3.789, 8.202], [7.146, 4.31, 9.867], [3.21, 5.381, 10.812], [1.452, 8.399, 10.954], [3.973, 8.956, 5.802], [8.442, 1.364, 16.918], [6.451, 1.424, 6.722], [7.388, 10.43, 9.917], [4.36, 0.67, 12.794], [10.213, 9.863, 7.28], [10.299, 3.848, 12.829], [1.034, 4.956, 12.677], [1.187, 9.284, 5.203], [5.303, 5.987, 9.426], [7.907, 10.176, 11.481], [9.506, 5.06, 7.534], [9.367, 5.799, 9.856], [2.346, 4.478, 11.825], [5.422, 9.258, 8.121], [1.712, 4.614, 7.26], [3.032, 2.526, 6.528], [6.487, 8.022, 6.071], [5.645, 2.652, 6.01], [3.7, 6.459, 9.689], [9.346, 2.083, 5.984], [3.34, 6.514, 8.101], [2.411, 8.58, 6.075], [6.914, 4.845, 7.268], [8.722, 8.798, 11.284], [8.411, 7.38, 7.807], [0.767, 9.365, 9.784], [1.605, 9.116, 12.388], [1.725, 2.153, 10.256], [0.404, 7.352, 8.204], [8.251, 6.157, 5.485], [1.647, 2.975, 7.282], [6.047, 0.08, 5.918], [4.246, 8.15, 13.921], [5.942, 1.275, 8.255], [8.341, 4.965, 10.797], [10.173, 9.781, 5.659], [5.928, 10.424, 9.182], [8.738, 3.546, 5.5], [4.798, 10.371, 10.341], [0.667, 8.96, 8.224], [8.126, 6.232, 11.837], [3.9, 6.611, 14.147], [8.623, 0.733, 12.454], [5.306, 1.273, 21.124], [1.936, 3.96, 23.943], [8.933, 3.954, 23.949], [0.184, -0.182, 23.652], [0.189, 6.543, 25.045], [7.11, 8.0, 21.298], [3.416, 1.607, 15.006], [7.187, 5.069, 23.665], [9.645, 7.472, 17.787], [7.187, -0.18, 23.658], [5.438, 5.399, 25.476], [0.168, 2.54, 23.461], [3.685, 1.29, 25.044], [3.775, 6.023, 21.071], [1.934, 0.15, 25.462], [1.991, 7.448, 19.848], [5.433, 2.588, 25.429], [1.954, 8.952, 21.87], [1.944, 7.843, 25.408], [3.703, 7.792, 23.456], [0.18, 1.291, 25.044], [2.744, -0.162, 17.172], [3.694, 6.545, 25.044], [0.034, 3.614, 19.8], [8.94, 7.84, 25.422], [5.63, 9.432, 17.694], [1.94, 5.403, 25.468], [1.927, 2.59, 25.411], [5.439, 9.205, 23.94], [0.253, 8.07, 21.234], [8.936, 0.145, 25.469], [3.688, -0.18, 23.65], [5.444, 7.841, 25.419], [7.244, 2.434, 21.196], [6.427, 7.552, 17.918], [5.439, 3.954, 23.952], [7.039, 1.473, 19.277], [5.438, 0.067, 19.428], [1.89, 3.778, 21.834], [5.501, 5.231, 20.21], [5.43, 0.145, 25.467], [7.255, 3.884, 19.677], [2.132, 1.58, 20.598], [7.183, 1.291, 25.051], [3.833, 3.714, 19.807], [8.935, 9.204, 23.942], [4.751, 1.44, 17.961], [8.942, 5.398, 25.473], [3.693, 2.541, 23.463], [5.552, 7.325, 19.854], [3.691, 5.067, 23.66], [2.432, 8.676, 18.221], [0.442, 0.929, 18.817], [5.556, 3.78, 21.798], [7.323, 6.017, 21.17], [8.926, 2.588, 25.427], [7.181, 2.538, 23.466], [1.937, 9.209, 23.936], [8.939, 8.806, 21.796], [0.185, 5.066, 23.659], [3.687, 8.022, 21.209], [3.685, 9.507, 19.718], [0.262, 2.308, 21.243], [-0.081, 6.149, 21.054], [3.74, 7.471, 17.482], [5.423, 5.179, 18.2], [3.718, 2.522, 21.379], [5.404, 8.934, 21.867], [0.183, 7.791, 23.459], [7.191, 6.545, 25.051], [8.922, 5.126, 20.116], [7.193, 7.789, 23.461], [10.984, 2.296, 16.044], [6.567, 4.458, 13.429], [9.369, 7.524, 13.529], [4.768, -0.035, 15.879], [0.329, 2.343, 13.128], [7.113, 9.427, 19.834], [9.228, 3.858, 11.57], [2.184, 4.209, 17.635], [0.866, 7.826, 14.677], [1.887, 5.12, 19.895], [6.621, 3.018, 17.433], [7.683, 5.844, 14.618], [0.093, 4.471, 16.418], [0.187, 10.204, 14.62], [5.228, 2.822, 13.711], [8.144, 4.2, 16.363], [10.208, 8.694, 19.37], [2.206, 1.854, 17.932], [8.152, 8.704, 17.347], [3.038, 9.106, 14.602], [8.038, 6.594, 18.815], [10.356, 5.651, 18.433], [6.486, 1.483, 15.094], [8.89, 0.141, 18.822], [6.524, -0.653, 12.208], [9.114, 1.34, 14.818], [5.025, 3.754, 15.812], [1.643, 5.855, 15.475], [8.873, 3.74, 21.78], [6.248, 6.596, 16.18], [2.008, 0.691, 13.502], [9.019, 1.281, 21.012], [3.905, 5.594, 16.278], [3.278, 3.525, 12.687], [4.347, 8.575, 12.342], [9.506, 4.263, 14.169]]}, "run_times": ["melt and quench of 2 cells with the learned potential PET-MAD, 64 runs (180 atoms): 2,198 to 5,347 s each on 4 vCPUs (AMD EPYC, Intel Xeon).", "r²SCAN relaxation, 127 runs (180 atoms): 214 to 1,680 s each on 16 vCPUs (AMD EPYC, Intel Xeon).", "HSE06 single point, 4 runs (180 atoms): 546 to 1,137 s each on 16 vCPUs (AMD EPYC, Intel Xeon)."]}